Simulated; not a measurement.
{"series": "dissociative adsorption, as the site's atoms change (reaction: AsH₃(g) → AsH₂* + H*; crystal: Si; face: (001)-2×1; cover of the other sites: H; site: the two atoms of one dimer)", "what_changes": "the site's atoms", "about": "These values are gathered from the members' own records, and the series may have further members that aren't given here. A pair of members is compared in the methods that have both. The methods disagree on it if two put it in opposite orders, each by more than any stated margin, and it's otherwise too close to tell if one is within that margin. Signs are counted likewise. A percentage is null where the mean size is within the margin. Agreement between methods doesn't show that they're right.", "quantities": [{"quantity": "the barrier from the lowest earlier minimum on the surface to the saddle, in eV", "methods_and_checks": ["Plane-wave PAW DFT on slabs in the DFT code, with no zero-point terms. A learned potential proposed the structures, r²SCAN+rVV10 converged them, and any other method is a single point on those. This sort of step missed our check against measurements. Against 3 measured activation energies of hydrides' and HCl's sticking on Si(001) and Ge(001), with zero-point terms added and the lowest of our mechanisms for each, r²SCAN+rVV10 was off by 0.33 eV on average (98% of their mean size), and too low in each. On the same structures the error was 0.26 eV (77%) in HSE06-D3(BJ), 0.21 eV (62%) in rev-vdW-DF2, 0.19 eV (57%) in RPBE. An apparent activation energy of sticking is only a rough measure of the saddle's energy from the gas. RPBE has no dispersion term, so can put a state that dispersion binds, as it does a large adsorbed molecule, far too high. The methods' agreement is therefore also counted without it. A value “on a cluster” is a hybrid's on the slab, corrected to the named method on a cluster that is cut from it, and so isn't independent of that hybrid's."], "members": [{"member": "at the two atoms of one dimer (bare Ge and bare Ge)", "r²SCAN+rVV10": 0.61, "CCSD(T) on a cluster": 0.75, "HSE06-D3(BJ)": 0.69, "rev-vdW-DF2": 0.64, "RPBE": 0.65, "ωB97M-V": 0.89}, {"member": "at the two atoms of one dimer (bare Si and bare Ge)", "note": "Its reaction energy is for the product in which AsH₂ goes to the Ge atom and H to the Si atom, and its other values are for a path on which AsH₂ goes to the Si atom and H to the Ge atom.", "r²SCAN+rVV10": 0.57, "CCSD(T) on a cluster": 0.71, "HSE06-D3(BJ)": 0.64, "rev-vdW-DF2": 0.58, "RPBE": 0.58, "ωB97M-V": 0.83}, {"member": "at the two atoms of one dimer (bare Si and bare Si)", "r²SCAN+rVV10": 0.47, "CCSD(T) on a cluster": 0.64, "HSE06-D3(BJ)": 0.52, "rev-vdW-DF2": 0.46, "RPBE": 0.45, "ωB97M-V on a cluster": 0.73}], "agreement": {"margin": 0.03, "all methods but CCSD(T) on a cluster and RPBE and ωB97M-V on a cluster": {"on_each_member's_sign": {"agree": 3, "disagree": 0}, "on_each_pair's_order": {"agree": 3, "disagree": 0}}, "all methods": {"on_each_member's_sign": {"agree": 3, "disagree": 0}, "on_each_pair's_order": {"agree": 3, "disagree": 0}}, "HSE06-D3(BJ) against r²SCAN+rVV10": {"on_each_member's_sign": {"agree": 3, "disagree": 0}, "on_each_pair's_order": {"agree": 3, "disagree": 0}, "mean_difference": 0.0667, "mean_absolute_difference_as_percent_of_the_mean_size": 12.1, "mean_absolute_difference_in_changes_between_members_as_percent_of_their_mean_size": 21.4}, "rev-vdW-DF2 against r²SCAN+rVV10": {"on_each_member's_sign": {"agree": 3, "disagree": 0}, "on_each_pair's_order": {"agree": 3, "disagree": 0}, "mean_difference": 0.01, "mean_absolute_difference_as_percent_of_the_mean_size": 3.0, "mean_absolute_difference_in_changes_between_members_as_percent_of_their_mean_size": 28.6}, "ωB97M-V against r²SCAN+rVV10": {"on_each_member's_sign": {"agree": 2, "disagree": 0}, "on_each_pair's_order": {"agree": 1, "disagree": 0}, "mean_difference": 0.27, "mean_absolute_difference_as_percent_of_the_mean_size": 45.8, "mean_absolute_difference_in_changes_between_members_as_percent_of_their_mean_size": 50.0}, "CCSD(T) on a cluster against r²SCAN+rVV10": {"on_each_member's_sign": {"agree": 3, "disagree": 0}, "on_each_pair's_order": {"agree": 3, "disagree": 0}, "mean_difference": 0.15, "mean_absolute_difference_as_percent_of_the_mean_size": 27.3, "mean_absolute_difference_in_changes_between_members_as_percent_of_their_mean_size": 21.4}, "RPBE against r²SCAN+rVV10": {"on_each_member's_sign": {"agree": 3, "disagree": 0}, "on_each_pair's_order": {"agree": 3, "disagree": 0}, "mean_difference": 0.01, "mean_absolute_difference_as_percent_of_the_mean_size": 4.2, "mean_absolute_difference_in_changes_between_members_as_percent_of_their_mean_size": 42.9}}}, {"quantity": "the largest rise on the whole way from the reactants to the products, any desorption included, in eV", "methods_and_checks": ["Plane-wave PAW DFT on slabs in the DFT code, with no zero-point terms. A learned potential proposed the structures, r²SCAN+rVV10 converged them, and any other method is a single point on those. This sort of step missed our check against measurements. Against 3 measured activation energies of hydrides' and HCl's sticking on Si(001) and Ge(001), with zero-point terms added and the lowest of our mechanisms for each, r²SCAN+rVV10 was off by 0.33 eV on average (98% of their mean size), and too low in each. On the same structures the error was 0.26 eV (77%) in HSE06-D3(BJ), 0.21 eV (62%) in rev-vdW-DF2, 0.19 eV (57%) in RPBE. An apparent activation energy of sticking is only a rough measure of the saddle's energy from the gas. RPBE has no dispersion term, so can put a state that dispersion binds, as it does a large adsorbed molecule, far too high. The methods' agreement is therefore also counted without it. A value “on a cluster” is a hybrid's on the slab, corrected to the named method on a cluster that is cut from it, and so isn't independent of that hybrid's."], "members": [{"member": "at the two atoms of one dimer (bare Ge and bare Ge)", "r²SCAN+rVV10": 0.61, "CCSD(T) on a cluster": 0.75, "HSE06-D3(BJ)": 0.69, "rev-vdW-DF2": 0.64, "RPBE": 0.65, "ωB97M-V": 0.89}, {"member": "at the two atoms of one dimer (bare Si and bare Ge)", "note": "Its reaction energy is for the product in which AsH₂ goes to the Ge atom and H to the Si atom, and its other values are for a path on which AsH₂ goes to the Si atom and H to the Ge atom.", "r²SCAN+rVV10": 0.57, "CCSD(T) on a cluster": 0.71, "HSE06-D3(BJ)": 0.64, "rev-vdW-DF2": 0.58, "RPBE": 0.58, "ωB97M-V": 0.83}, {"member": "at the two atoms of one dimer (bare Si and bare Si)", "r²SCAN+rVV10": 0.47, "CCSD(T) on a cluster": 0.64, "HSE06-D3(BJ)": 0.52, "rev-vdW-DF2": 0.46, "RPBE": 0.45, "ωB97M-V on a cluster": 0.73}], "agreement": {"margin": 0.03, "all methods but CCSD(T) on a cluster and RPBE and ωB97M-V on a cluster": {"on_each_member's_sign": {"agree": 3, "disagree": 0}, "on_each_pair's_order": {"agree": 3, "disagree": 0}}, "all methods": {"on_each_member's_sign": {"agree": 3, "disagree": 0}, "on_each_pair's_order": {"agree": 3, "disagree": 0}}, "HSE06-D3(BJ) against r²SCAN+rVV10": {"on_each_member's_sign": {"agree": 3, "disagree": 0}, "on_each_pair's_order": {"agree": 3, "disagree": 0}, "mean_difference": 0.0667, "mean_absolute_difference_as_percent_of_the_mean_size": 12.1, "mean_absolute_difference_in_changes_between_members_as_percent_of_their_mean_size": 21.4}, "rev-vdW-DF2 against r²SCAN+rVV10": {"on_each_member's_sign": {"agree": 3, "disagree": 0}, "on_each_pair's_order": {"agree": 3, "disagree": 0}, "mean_difference": 0.01, "mean_absolute_difference_as_percent_of_the_mean_size": 3.0, "mean_absolute_difference_in_changes_between_members_as_percent_of_their_mean_size": 28.6}, "ωB97M-V against r²SCAN+rVV10": {"on_each_member's_sign": {"agree": 2, "disagree": 0}, "on_each_pair's_order": {"agree": 1, "disagree": 0}, "mean_difference": 0.27, "mean_absolute_difference_as_percent_of_the_mean_size": 45.8, "mean_absolute_difference_in_changes_between_members_as_percent_of_their_mean_size": 50.0}, "CCSD(T) on a cluster against r²SCAN+rVV10": {"on_each_member's_sign": {"agree": 3, "disagree": 0}, "on_each_pair's_order": {"agree": 3, "disagree": 0}, "mean_difference": 0.15, "mean_absolute_difference_as_percent_of_the_mean_size": 27.3, "mean_absolute_difference_in_changes_between_members_as_percent_of_their_mean_size": 21.4}, "RPBE against r²SCAN+rVV10": {"on_each_member's_sign": {"agree": 3, "disagree": 0}, "on_each_pair's_order": {"agree": 3, "disagree": 0}, "mean_difference": 0.01, "mean_absolute_difference_as_percent_of_the_mean_size": 4.2, "mean_absolute_difference_in_changes_between_members_as_percent_of_their_mean_size": 42.9}}}, {"quantity": "the saddle's energy from the gas, in eV", "methods_and_checks": ["Plane-wave PAW DFT on slabs in the DFT code, with no zero-point terms. A learned potential proposed the structures, r²SCAN+rVV10 converged them, and any other method is a single point on those. This sort of step missed our check against measurements. Against 3 measured activation energies of hydrides' and HCl's sticking on Si(001) and Ge(001), with zero-point terms added and the lowest of our mechanisms for each, r²SCAN+rVV10 was off by 0.33 eV on average (98% of their mean size), and too low in each. On the same structures the error was 0.26 eV (77%) in HSE06-D3(BJ), 0.21 eV (62%) in rev-vdW-DF2, 0.19 eV (57%) in RPBE. An apparent activation energy of sticking is only a rough measure of the saddle's energy from the gas. RPBE has no dispersion term, so can put a state that dispersion binds, as it does a large adsorbed molecule, far too high. The methods' agreement is therefore also counted without it. A value “on a cluster” is a hybrid's on the slab, corrected to the named method on a cluster that is cut from it, and so isn't independent of that hybrid's."], "members": [{"member": "at the two atoms of one dimer (bare Ge and bare Ge)", "r²SCAN+rVV10": -0.15, "CCSD(T) on a cluster": -0.01, "HSE06-D3(BJ)": -0.25, "rev-vdW-DF2": 0.0, "RPBE": 0.42, "ωB97M-V": 0.08}, {"member": "at the two atoms of one dimer (bare Si and bare Ge)", "note": "Its reaction energy is for the product in which AsH₂ goes to the Ge atom and H to the Si atom, and its other values are for a path on which AsH₂ goes to the Si atom and H to the Ge atom.", "r²SCAN+rVV10": -0.32, "CCSD(T) on a cluster": -0.18, "HSE06-D3(BJ)": -0.43, "rev-vdW-DF2": -0.19, "RPBE": 0.22, "ωB97M-V": -0.11}, {"member": "at the two atoms of one dimer (bare Si and bare Si)", "r²SCAN+rVV10": -0.34, "CCSD(T) on a cluster": -0.17, "HSE06-D3(BJ)": -0.48, "rev-vdW-DF2": -0.25, "RPBE": 0.14, "ωB97M-V on a cluster": -0.16}], "agreement": {"margin": 0.03, "all methods but CCSD(T) on a cluster and RPBE and ωB97M-V on a cluster": {"on_each_member's_sign": {"agree": 2, "disagree": 1}, "on_each_pair's_order": {"agree": 2, "disagree": 0, "too_close_to_tell": 1}}, "all methods": {"on_each_member's_sign": {"agree": 0, "disagree": 3}, "on_each_pair's_order": {"agree": 2, "disagree": 0, "too_close_to_tell": 1}}, "HSE06-D3(BJ) against r²SCAN+rVV10": {"on_each_member's_sign": {"agree": 3, "disagree": 0}, "on_each_pair's_order": {"agree": 2, "disagree": 0, "too_close_to_tell": 1}, "mean_difference": -0.117, "mean_absolute_difference_as_percent_of_the_mean_size": 43.2, "mean_absolute_difference_in_changes_between_members_as_percent_of_their_mean_size": 21.1}, "rev-vdW-DF2 against r²SCAN+rVV10": {"on_each_member's_sign": {"agree": 2, "disagree": 0, "too_close_to_tell": 1}, "on_each_pair's_order": {"agree": 2, "disagree": 0, "too_close_to_tell": 1}, "mean_difference": 0.123, "mean_absolute_difference_as_percent_of_the_mean_size": 45.7, "mean_absolute_difference_in_changes_between_members_as_percent_of_their_mean_size": 31.6}, "ωB97M-V against r²SCAN+rVV10": {"on_each_member's_sign": {"agree": 1, "disagree": 1}, "on_each_pair's_order": {"agree": 1, "disagree": 0}, "mean_difference": 0.22, "mean_absolute_difference_as_percent_of_the_mean_size": 93.6, "mean_absolute_difference_in_changes_between_members_as_percent_of_their_mean_size": 11.8}, "CCSD(T) on a cluster against r²SCAN+rVV10": {"on_each_member's_sign": {"agree": 2, "disagree": 0, "too_close_to_tell": 1}, "on_each_pair's_order": {"agree": 2, "disagree": 0, "too_close_to_tell": 1}, "mean_difference": 0.15, "mean_absolute_difference_as_percent_of_the_mean_size": 55.6, "mean_absolute_difference_in_changes_between_members_as_percent_of_their_mean_size": 15.8}, "RPBE against r²SCAN+rVV10": {"on_each_member's_sign": {"agree": 0, "disagree": 3}, "on_each_pair's_order": {"agree": 2, "disagree": 0, "too_close_to_tell": 1}, "mean_difference": 0.53, "mean_absolute_difference_as_percent_of_the_mean_size": 196.3, "mean_absolute_difference_in_changes_between_members_as_percent_of_their_mean_size": 47.4}}}, {"quantity": "the adsorption energy, in eV", "methods_and_checks": ["Plane-wave PAW DFT on slabs in the DFT code, with no zero-point terms. A learned potential proposed the structures, r²SCAN+rVV10 converged them, and any other method is a single point on those. This sort of step missed our check against measurements. Against 3 measured activation energies of hydrides' and HCl's sticking on Si(001) and Ge(001), with zero-point terms added and the lowest of our mechanisms for each, r²SCAN+rVV10 was off by 0.33 eV on average (98% of their mean size), and too low in each. On the same structures the error was 0.26 eV (77%) in HSE06-D3(BJ), 0.21 eV (62%) in rev-vdW-DF2, 0.19 eV (57%) in RPBE. An apparent activation energy of sticking is only a rough measure of the saddle's energy from the gas. RPBE has no dispersion term, so can put a state that dispersion binds, as it does a large adsorbed molecule, far too high. The methods' agreement is therefore also counted without it. A value “on a cluster” is a hybrid's on the slab, corrected to the named method on a cluster that is cut from it, and so isn't independent of that hybrid's."], "members": [{"member": "at the two atoms of one dimer (bare Ge and bare Ge)", "r²SCAN+rVV10": -0.76, "CCSD(T) on a cluster": -0.77, "HSE06-D3(BJ)": -0.94, "rev-vdW-DF2": -0.65, "RPBE": -0.23, "ωB97M-V": -0.81}, {"member": "at the two atoms of one dimer (bare Si and bare Ge)", "note": "Its reaction energy is for the product in which AsH₂ goes to the Ge atom and H to the Si atom, and its other values are for a path on which AsH₂ goes to the Si atom and H to the Ge atom.", "r²SCAN+rVV10": -0.89, "CCSD(T) on a cluster": -0.88, "HSE06-D3(BJ)": -1.07, "rev-vdW-DF2": -0.77, "RPBE": -0.35, "ωB97M-V": -0.94}, {"member": "at the two atoms of one dimer (bare Si and bare Si)", "r²SCAN+rVV10": -0.81, "CCSD(T) on a cluster": -0.8, "HSE06-D3(BJ)": -1.0, "rev-vdW-DF2": -0.7, "RPBE": -0.31, "ωB97M-V on a cluster": -0.89}], "agreement": {"margin": 0.03, "all methods but CCSD(T) on a cluster and RPBE and ωB97M-V on a cluster": {"on_each_member's_sign": {"agree": 3, "disagree": 0}, "on_each_pair's_order": {"agree": 3, "disagree": 0}}, "all methods": {"on_each_member's_sign": {"agree": 3, "disagree": 0}, "on_each_pair's_order": {"agree": 2, "disagree": 0, "too_close_to_tell": 1}}, "HSE06-D3(BJ) against r²SCAN+rVV10": {"on_each_member's_sign": {"agree": 3, "disagree": 0}, "on_each_pair's_order": {"agree": 3, "disagree": 0}, "mean_difference": -0.183, "mean_absolute_difference_as_percent_of_the_mean_size": 22.4, "mean_absolute_difference_in_changes_between_members_as_percent_of_their_mean_size": 7.7}, "rev-vdW-DF2 against r²SCAN+rVV10": {"on_each_member's_sign": {"agree": 3, "disagree": 0}, "on_each_pair's_order": {"agree": 3, "disagree": 0}, "mean_difference": 0.113, "mean_absolute_difference_as_percent_of_the_mean_size": 13.8, "mean_absolute_difference_in_changes_between_members_as_percent_of_their_mean_size": 7.7}, "ωB97M-V against r²SCAN+rVV10": {"on_each_member's_sign": {"agree": 2, "disagree": 0}, "on_each_pair's_order": {"agree": 1, "disagree": 0}, "mean_difference": -0.05, "mean_absolute_difference_as_percent_of_the_mean_size": 6.1, "mean_absolute_difference_in_changes_between_members_as_percent_of_their_mean_size": 0.0}, "CCSD(T) on a cluster against r²SCAN+rVV10": {"on_each_member's_sign": {"agree": 3, "disagree": 0}, "on_each_pair's_order": {"agree": 2, "disagree": 0, "too_close_to_tell": 1}, "mean_difference": 0.00333, "mean_absolute_difference_as_percent_of_the_mean_size": 1.2, "mean_absolute_difference_in_changes_between_members_as_percent_of_their_mean_size": 15.4}, "RPBE against r²SCAN+rVV10": {"on_each_member's_sign": {"agree": 3, "disagree": 0}, "on_each_pair's_order": {"agree": 3, "disagree": 0}, "mean_difference": 0.523, "mean_absolute_difference_as_percent_of_the_mean_size": 63.8, "mean_absolute_difference_in_changes_between_members_as_percent_of_their_mean_size": 30.8}}}, {"quantity": "the reaction energy, in eV", "methods_and_checks": ["Plane-wave PAW DFT on slabs in the DFT code, with no zero-point terms. A learned potential proposed the structures, r²SCAN+rVV10 converged them, and any other method is a single point on those. This sort of step missed our check against measurements. Against 3 measured activation energies of hydrides' and HCl's sticking on Si(001) and Ge(001), with zero-point terms added and the lowest of our mechanisms for each, r²SCAN+rVV10 was off by 0.33 eV on average (98% of their mean size), and too low in each. On the same structures the error was 0.26 eV (77%) in HSE06-D3(BJ), 0.21 eV (62%) in rev-vdW-DF2, 0.19 eV (57%) in RPBE. An apparent activation energy of sticking is only a rough measure of the saddle's energy from the gas. RPBE has no dispersion term, so can put a state that dispersion binds, as it does a large adsorbed molecule, far too high. The methods' agreement is therefore also counted without it. A value “on a cluster” is a hybrid's on the slab, corrected to the named method on a cluster that is cut from it, and so isn't independent of that hybrid's."], "members": [{"member": "at the two atoms of one dimer (bare Ge and bare Ge)", "r²SCAN+rVV10": -2.03, "CCSD(T) on a cluster": -2.11, "HSE06-D3(BJ)": -2.14, "rev-vdW-DF2": -1.72, "RPBE": -1.32, "ωB97M-V": -2.13}, {"member": "at the two atoms of one dimer (bare Si and bare Ge)", "note": "Its reaction energy is for the product in which AsH₂ goes to the Ge atom and H to the Si atom, and its other values are for a path on which AsH₂ goes to the Si atom and H to the Ge atom.", "r²SCAN+rVV10": -2.34, "HSE06-D3(BJ)": -2.43, "rev-vdW-DF2": -2.06, "RPBE": -1.68, "ωB97M-V": -2.44}, {"member": "at the two atoms of one dimer (bare Si and bare Si)", "r²SCAN+rVV10": -2.63, "CCSD(T) on a cluster": -2.64, "HSE06-D3(BJ)": -2.72, "rev-vdW-DF2": -2.41, "RPBE": -2.02, "ωB97M-V on a cluster": -2.71}], "agreement": {"margin": 0.03, "all methods but CCSD(T) on a cluster and RPBE and ωB97M-V on a cluster": {"on_each_member's_sign": {"agree": 3, "disagree": 0}, "on_each_pair's_order": {"agree": 3, "disagree": 0}}, "all methods": {"on_each_member's_sign": {"agree": 3, "disagree": 0}, "on_each_pair's_order": {"agree": 3, "disagree": 0}}, "HSE06-D3(BJ) against r²SCAN+rVV10": {"on_each_member's_sign": {"agree": 3, "disagree": 0}, "on_each_pair's_order": {"agree": 3, "disagree": 0}, "mean_difference": -0.0967, "mean_absolute_difference_as_percent_of_the_mean_size": 4.1, "mean_absolute_difference_in_changes_between_members_as_percent_of_their_mean_size": 3.3}, "rev-vdW-DF2 against r²SCAN+rVV10": {"on_each_member's_sign": {"agree": 3, "disagree": 0}, "on_each_pair's_order": {"agree": 3, "disagree": 0}, "mean_difference": 0.27, "mean_absolute_difference_as_percent_of_the_mean_size": 11.6, "mean_absolute_difference_in_changes_between_members_as_percent_of_their_mean_size": 15.0}, "ωB97M-V against r²SCAN+rVV10": {"on_each_member's_sign": {"agree": 2, "disagree": 0}, "on_each_pair's_order": {"agree": 1, "disagree": 0}, "mean_difference": -0.1, "mean_absolute_difference_as_percent_of_the_mean_size": 4.6, "mean_absolute_difference_in_changes_between_members_as_percent_of_their_mean_size": 0.0}, "RPBE against r²SCAN+rVV10": {"on_each_member's_sign": {"agree": 3, "disagree": 0}, "on_each_pair's_order": {"agree": 3, "disagree": 0}, "mean_difference": 0.66, "mean_absolute_difference_as_percent_of_the_mean_size": 28.3, "mean_absolute_difference_in_changes_between_members_as_percent_of_their_mean_size": 16.7}, "CCSD(T) on a cluster against r²SCAN+rVV10": {"on_each_member's_sign": {"agree": 2, "disagree": 0}, "on_each_pair's_order": {"agree": 1, "disagree": 0}, "mean_difference": -0.045, "mean_absolute_difference_as_percent_of_the_mean_size": 1.9, "mean_absolute_difference_in_changes_between_members_as_percent_of_their_mean_size": 11.7}}}]}